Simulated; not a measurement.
{"formula": "Ba2GeP2", "space_group": "P2_1/c", "property": "point defect", "of": {"defect": "Se on P's site", "site": ["P", "4e", 0.2369, 0.5988, 0.6582]}, "method": {"name": "HSE06 supercell at one k-point, with the atoms held where r²SCAN+rVV10 left them after a search in PBEsol, and corrected for its size", "program": "VASP 6.6.1, with our DFT code for the band gap and the permittivities, and pydefect 0.10.1 for the correction"}, "notes": ["Charges from +3 to −1 were calculated, in a supercell of 60 atoms whose images lie 9.5 Å apart. There, at one mean-value k-point, away from Γ, VASP relaxed 16 defect structures with PBEsol, and then, with r²SCAN+rVV10, the best at each charge that the defect held. A relaxation stops, often at its first step in the second functional, once it is predicted to gain under 4 meV more in the first or 8 meV in the second, and that gain is counted. One that runs out of steps may have up to 50 meV left. The size correction (after Kumagai and Oba) uses a static permittivity of 14.8 to 19.2 by axis. Of two sites it is on the one that is lowest at a charge of +1, by 0.00 eV in PBEsol. Its other charges were started only there, and on another site its levels may differ.", "Only the nearest neighbours are listed, so longer bonds may be left out."], "caution": "Some of these results are doubtful; see the notes after them.", "structure": {"cell": {"a": 8.561, "b": 9.536, "c": 7.493, "beta": 105.97}, "sites": [["Ba", "4e", 0.0077, 0.1427, 0.2611], ["Ba", "4e", 0.4805, 0.6628, 0.0993], ["Ge", "4e", 0.357, 0.0296, 0.9737], ["P", "4e", 0.2369, 0.5988, 0.6582], ["P", "4e", 0.2446, 0.096, 0.6726]], "relaxed_in": "r²SCAN+rVV10", "starting_structure": "a calculated one from the Materials Project"}, "values": {"host_band_gap_eV": 0.94, "stable_charges": [1, 0, -1], "transition_levels": [{"charges": "+1/0", "above_valence_band_eV": 0.8, "below_conduction_band_eV": 0.14}, {"charges": "0/-1", "above_valence_band_eV": 0.85, "below_conduction_band_eV": 0.09}]}, "ground_state": {"method": "r²SCAN+rVV10", "program": "our DFT code", "energy_above_hull_meV_per_atom": 0, "magnetic_order": "none"}, "notes_on_the_results": {"notes": ["VASP then ran HSE06 on four of the defect's structures and on the perfect cell, with the atoms held. Those are the states that were stable in r²SCAN or might become so, and the hybrid hasn't tested any other charge. The valence-band top is the perfect cell's highest level, moved by r²SCAN's step from its k-point to the true top, and the gap of 0.9 eV is HSE06's by our DFT code.", "As the Fermi level rises through the gap, the defect's charge goes from +1 to 0, then −1. (+1/0) lies 0.80 eV above the valence-band top and 0.14 eV below the conduction-band bottom. (0/−1) lies 0.85 eV above the valence-band top and 0.09 eV below the conduction-band bottom.", "Counting from the valence-band top, the study from r²SCAN+rVV10's energies, in the same gap, has (+1/0) at 0.71 eV; (0/−1) at 0.87 eV. That study's energy at a charge of 0 isn't plain r²SCAN's, whose self-interaction tends to spread a carrier. The trapped electron's energy is taken from its orbital, as calculated in the same structure without that carrier. Not all of that study's levels are settled.", "At a charge of +1, it has 1 Ge at 2.48 Å, where P had 1 Ge at 2.29 Å. At a charge of 0, with one unpaired electron and 47% of the atoms' spin on two Ge, it has 1 Ge at 2.57 Å, where P had 1 Ge at 2.29 Å. At a charge of −1, it has 6 Ba at 3.10 to 3.70 Å and 1 Ge at 3.17 Å, where P had 1 Ge at 2.29 Å and 4 Ba at 3.20 to 3.60 Å, and lies 0.7 Å off the site.", "The charge 0 is stable by only 0.02 eV, which is within this method's error, so it may not be stable at all. The level (0/−1) lies so near the conduction-band bottom that the charge −1 may not be stable.", "The remaining notes are on the crystal's structure and ground state.", "At its size, the gap in r²SCAN+rVV10 is typically 20 to 40% too narrow, by our tests, and can be under half the real one."], "on_the_method": {"known_error": "Twenty donors' levels were 0.13 eV from measured ones on average, but the eight deeper than 0.1 eV were 0.3 off and the worst 1.2."}}, "run_times": {"this_property": ["Our DFT code, r²SCAN single point (20 atoms, 20 k-points): 18 s on 4 vCPUs (AMD EPYC).", "Our DFT code, r²SCAN single point (20 atoms, 72 k-points): 11 s on 16 vCPUs (AMD EPYC).", "Our DFT code, r²SCAN single point with band energies, 5 runs (20 atoms): from 12 s (36 k-points, bands at 4 k-points) to 28 s (40 k-points, bands at 103 k-points) on 16 vCPUs, summing to 95 s.", "Our DFT code, HSE06 single point with band energies (20 atoms, 36 k-points, bands at 2 k-points): 4.2 min on 32 vCPUs (Intel Xeon).", "Our DFT code, r²SCAN DFPT Γ-point phonons, permittivity and Born charges with their ground state (20 atoms, 40 k-points, further k-points of its own for the field's response): 3.3 min on 16 vCPUs (Intel Xeon).", "pydefect, finite-size charge corrections, 33 runs: 2 to 4 s each on 4 vCPUs, summing to 79 s.", "Its runs, timed or not, include those on the perfect crystal, and the semilocal search for the defect's structures."]}}